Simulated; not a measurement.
{"material": "amorphous SiO₂/largely crystalline HfO₂ with an oxide layer of 75% Mo and 25% Ba", "family": "dipole layers between amorphous silica and largely crystalline hafnia", "design": {"dopant": "Mo", "codopant": "Ba", "share": 25}, "added_cations_1e14_per_cm2": {"Ba": 1.81, "Mo": 5.44}, "method": "Learned potentials made this structure. NEP89 quenched the two films, and PET-MAD relaxed them, and then, with every mass set to 25 u, melted the middle of the stack at 5000 K, held it at 3200 K for 4.5 ps, cooled it to 1400 K in 9 ps and then to 100 K, and relaxed it. r²SCAN at 500 eV (PAW, Γ point, dipole correction) then relaxed it for up to 12 steps, towards 0.12 eV/Å. Atoms tagged 0 stayed where the potentials put them, and those tagged 2 moved as one body. The undoped stacks' and crystalline oxides' values were calculated beforehand in the DFT code, with the same PAW files. A threshold shift is the vacuum step of a blank, which is the same stack with a layer of HfO₂, less this stack's.", "check_against_measurements": "This method missed its check: for six elements, differences between mean shifts were 0.32 V off, where 0.25 was allowed and predicting no change gives 0.44. That supports a large change's direction, and not its size. The other quantities are unchecked. No measured shift was compared for Ba. No measured shift was compared for Mo.", "limits": "There is no silicon channel, gate metal or fixed charge, and the layer was put at the interface by hand. The potentials have no explicit long-range electrostatics. PET-MAD's energies favour large dipoles more than r²SCAN's do, so it probably exaggerates differences between layers. The slab's free faces can set its gap. The melt's height is fixed by an assumed volume for each oxide, which the added thickness mostly repeats.", "note": "This is one small glass. Its step scatters from glass to glass by 0.6 to 1.2 V, depending on the layer, so only the mean of many is a prediction. A state's shares are as the DFT code divides it among the atoms, and another division would give other shares.", "zero_of_the_shifts": "The blank only adds HfO₂ to HfO₂, which should shift nothing, yet its vacuum step lies 0.26 ± 0.05 V from that of the stack with no layer, for an unknown cause. So the zero of these shifts is unsure by about that much, and those from the blank were mostly more negative than the measured ones.", "threshold_shift_of_all_cells_V": {"mean": -0.727, "standard_error": 0.089, "cells": 125, "mean_from_the_stack_with_no_layer": -0.458}, "r2SCAN": {"vacuum_step_hafnia_less_silica_eV": -0.629, "slab_gap_eV": 2.294, "highest_filled_state_shares": {"Si": 0.0, "O": 0.95, "Hf": 0.05, "Mo": 0.0, "Ba": 0.0}, "lowest_empty_state_shares": {"Si": 0.02, "O": 0.39, "Hf": 0.0, "Mo": 0.59, "Ba": 0.0}, "threshold_shift_V": -0.976, "largest_force_left_eV_per_angstrom": 0.092, "dopants": {"Ba": {"effective_coordination_number": 5.7, "oxygen_bond_angstrom": 2.745, "share_of_its_oxygens_on_Si": 0.15, "share_of_its_oxygens_on_Hf": 0.31}, "Mo": {"effective_coordination_number": 3.88, "oxygen_bond_angstrom": 1.778, "share_of_its_oxygens_on_Si": 0.21, "share_of_its_oxygens_on_Hf": 0.29}}, "Si_O_Si_bridges": 45, "oxygens_on_one_Si": 6, "O_O_bonds": 0}, "structure_from_the_learned_potentials": {"cell_angstrom": [10.5, 10.5, 31.0], "elements": "Si Si O O Si O O Si O Si Si Si O O O O Si Si O O O O Si O O O O O Si O Si O O O O O Si O Si O Si O O O O O O O O O Si O Si Si Si Si O Si O O O O O Si Si O O O O O O Si O Hf O Hf O O O O O O O O O Hf O Hf Hf O O O O O O Hf Hf O Hf Hf O O O O O O Hf Hf O Hf Hf Hf O O Hf O Hf O O Hf O Hf O O Hf Hf O Hf O O O O O O Hf O O O O Hf O Hf O O O O O O Mo Mo O O O O O Mo O O O O Ba Mo O O O Mo O Ba O O O Mo", "tags": "0110000100011010001011010101101001010110101110000001011100011110110101012221211111212112122112121111211222211121222122222222121122211122112211111111111111111111111111111111", "positions_angstrom": [[4.136, 7.156, 6.524], [8.233, 10.028, 12.964], [7.509, 3.182, 11.357], [8.192, 3.64, 8.843], [0.783, 10.255, 6.176], [3.46, 0.611, 9.208], [5.888, 6.121, 8.743], [4.168, 6.426, 11.856], [10.328, 5.417, 8.121], [1.398, 2.364, 6.67], [1.23, 7.497, 6.095], [6.801, 7.478, 12.932], [9.411, 9.693, 11.882], [1.045, 3.868, 6.246], [2.671, 2.935, 10.379], [9.166, 0.664, 9.041], [3.33, 0.616, 7.601], [4.938, 7.411, 9.14], [5.309, 6.859, 12.92], [4.761, 0.127, 7.062], [5.069, 4.416, 15.148], [8.304, 8.272, 17.103], [5.347, 4.935, 7.721], [3.308, 0.796, 11.947], [4.253, 4.158, 8.63], [6.92, 9.103, 12.744], [7.31, 9.97, 7.277], [1.372, 6.558, 10.073], [0.483, 10.083, 11.68], [4.71, 5.647, 6.405], [8.705, 3.622, 10.355], [0.608, 2.029, 8.051], [0.932, 1.259, 5.541], [0.839, 0.474, 10.364], [3.703, 7.352, 8.083], [4.369, 4.925, 11.268], [5.804, 9.42, 7.346], [4.972, 2.381, 10.488], [9.131, 6.61, 11.126], [8.168, 1.87, 6.896], [10.474, 1.499, 9.455], [9.794, 10.191, 6.773], [7.901, 1.088, 12.824], [5.559, 2.42, 13.258], [2.64, 6.607, 12.383], [0.265, 6.257, 5.652], [1.03, 7.616, 7.725], [5.348, 8.243, 6.277], [2.071, 10.156, 7.195], [5.714, 8.797, 8.849], [7.937, 3.423, 7.269], [10.001, 2.665, 10.459], [8.584, 0.428, 7.52], [3.554, 1.531, 10.519], [4.101, 3.761, 10.191], [1.348, 7.18, 11.584], [6.418, 3.913, 7.092], [10.377, 4.962, 6.559], [2.784, 7.264, 5.668], [4.385, 7.453, 10.628], [1.442, 8.797, 11.571], [7.658, 6.921, 11.668], [9.21, 5.05, 10.82], [0.256, 6.779, 8.89], [5.927, 3.218, 14.693], [7.561, 7.061, 14.312], [2.973, 2.084, 6.971], [9.473, 7.382, 9.704], [0.846, 8.879, 5.325], [10.355, 6.874, 12.183], [8.918, 4.305, 6.314], [7.11, 2.487, 12.739], [3.478, 0.314, 25.611], [10.098, 7.311, 24.147], [5.964, 2.062, 23.847], [8.345, 5.564, 21.559], [5.962, 5.561, 23.854], [4.591, 7.275, 21.948], [4.563, 2.052, 20.117], [7.263, 3.77, 21.76], [6.937, 5.587, 20.038], [2.066, 7.555, 21.302], [0.713, 9.06, 23.855], [1.723, 5.496, 20.009], [0.71, 5.562, 23.861], [0.415, 7.142, 20.166], [7.056, 2.054, 19.844], [2.185, 2.062, 25.239], [5.852, 0.282, 20.311], [8.727, 3.81, 25.616], [8.687, 2.067, 23.652], [9.742, 2.08, 20.021], [9.84, 0.356, 21.983], [3.44, 2.069, 23.655], [7.322, 0.327, 21.745], [10.098, 3.812, 24.144], [3.164, 2.081, 21.509], [3.525, 9.624, 17.17], [0.562, 3.811, 20.331], [8.408, 2.073, 21.531], [5.963, 9.061, 23.852], [9.825, 7.28, 21.969], [9.808, 3.794, 21.999], [3.439, 9.06, 23.659], [3.476, 3.811, 25.614], [8.685, 5.561, 23.659], [2.184, 5.56, 25.244], [3.34, 9.071, 21.602], [3.944, 7.164, 15.857], [8.494, 9.057, 21.501], [2.184, 9.06, 25.242], [0.48, 0.494, 20.22], [8.727, 0.314, 25.606], [8.725, 7.311, 25.617], [7.433, 9.06, 25.24], [10.08, 9.086, 20.078], [10.101, 0.312, 24.139], [6.285, 3.81, 25.665], [3.435, 5.561, 23.657], [7.435, 2.062, 25.236], [3.475, 7.311, 25.612], [4.851, 0.312, 24.141], [6.288, 0.313, 25.665], [1.035, 3.81, 25.671], [3.163, 5.561, 21.47], [7.433, 5.56, 25.242], [3.59, 0.326, 14.776], [5.804, 3.838, 20.309], [1.038, 0.312, 25.665], [1.035, 7.314, 25.675], [6.285, 7.312, 25.668], [2.073, 0.139, 21.426], [4.593, 0.316, 22.029], [1.749, 2.155, 20.012], [4.847, 3.811, 24.14], [8.687, 9.058, 23.657], [4.553, 3.854, 21.983], [0.42, 4.03, 18.166], [0.713, 2.063, 23.852], [4.848, 7.309, 24.141], [4.444, 5.473, 19.939], [5.876, 7.338, 20.239], [7.313, 7.349, 21.778], [2.05, 3.828, 21.818], [1.181, 5.093, 15.853], [7.068, 9.051, 20.004], [5.502, 7.44, 18.107], [0.484, 7.01, 18.088], [2.528, 1.076, 13.638], [6.666, 2.008, 17.671], [8.749, 9.765, 14.506], [7.541, 3.382, 14.089], [2.385, 2.728, 13.976], [8.372, 1.992, 17.376], [5.964, 0.444, 18.153], [8.632, 8.124, 15.46], [1.24, 0.798, 15.514], [5.902, 3.583, 18.162], [0.845, 0.442, 13.018], [9.674, 5.525, 20.057], [9.853, 2.769, 15.359], [2.321, 0.509, 16.926], [10.198, 7.467, 15.414], [1.175, 0.154, 18.226], [3.065, 2.002, 17.271], [4.846, 8.343, 16.714], [6.088, 2.095, 15.909], [3.67, 4.806, 17.146], [8.984, 5.206, 16.535], [4.523, 9.126, 20.031], [6.095, 8.919, 15.682], [0.084, 5.487, 17.158]]}, "structure_after_r2SCAN": {"cell_angstrom": [10.5, 10.5, 31.0], "elements": "Si Si O O Si O O Si O Si Si Si O O O O Si Si O O O O Si O O O O O Si O Si O O O O O Si O Si O Si O O O O O O O O O Si O Si Si Si Si O Si O O O O O Si Si O O O O O O Si O Hf O Hf O O O O O O O O O Hf O Hf Hf O O O O O O Hf Hf O Hf Hf O O O O O O Hf Hf O Hf Hf Hf O O Hf O Hf O O Hf O Hf O O Hf Hf O Hf O O O O O O Hf O O O O Hf O Hf O O O O O O Mo Mo O O O O O Mo O O O O Ba Mo O O O Mo O Ba O O O Mo", "tags": "0110000100011010001011010101101001010110101110000001011100011110110101012221211111212112122112121111211222211121222122222222121122211122112211111111111111111111111111111111", "positions_angstrom": [[4.136, 7.156, 6.524], [8.292, 10.035, 12.906], [7.539, 3.237, 11.336], [8.192, 3.64, 8.843], [0.783, 10.255, 6.176], [3.46, 0.611, 9.208], [5.888, 6.121, 8.743], [4.234, 6.418, 11.868], [10.328, 5.417, 8.121], [1.398, 2.364, 6.67], [1.23, 7.497, 6.095], [6.885, 7.468, 12.956], [9.494, 9.689, 11.85], [1.045, 3.868, 6.246], [2.721, 2.93, 10.413], [9.166, 0.664, 9.041], [3.33, 0.616, 7.601], [4.938, 7.411, 9.14], [5.383, 6.859, 12.92], [4.761, 0.127, 7.062], [5.391, 4.605, 15.098], [8.642, 8.325, 17.057], [5.347, 4.935, 7.721], [3.398, 0.766, 11.93], [4.253, 4.158, 8.63], [6.998, 9.08, 12.686], [7.31, 9.97, 7.277], [1.393, 6.554, 10.055], [0.563, 10.079, 11.67], [4.71, 5.647, 6.405], [8.745, 3.628, 10.34], [0.608, 2.029, 8.051], [0.932, 1.259, 5.541], [0.878, 0.459, 10.333], [3.703, 7.352, 8.083], [4.441, 4.92, 11.265], [5.804, 9.42, 7.346], [5.022, 2.375, 10.451], [9.191, 6.588, 11.138], [8.168, 1.87, 6.896], [10.486, 1.479, 9.453], [9.794, 10.191, 6.773], [7.905, 1.068, 12.673], [5.665, 2.516, 13.282], [2.693, 6.577, 12.372], [0.265, 6.257, 5.652], [1.03, 7.616, 7.725], [5.348, 8.243, 6.277], [2.071, 10.156, 7.195], [5.714, 8.797, 8.849], [7.937, 3.423, 7.269], [10.023, 2.646, 10.459], [8.584, 0.428, 7.52], [3.606, 1.525, 10.514], [4.143, 3.758, 10.197], [1.409, 7.17, 11.572], [6.418, 3.913, 7.092], [10.377, 4.962, 6.559], [2.784, 7.264, 5.668], [4.411, 7.447, 10.634], [1.512, 8.785, 11.556], [7.725, 6.847, 11.708], [9.308, 5.037, 10.794], [0.256, 6.779, 8.89], [6.129, 3.309, 14.694], [7.667, 7.123, 14.339], [2.973, 2.084, 6.971], [9.488, 7.384, 9.716], [0.846, 8.879, 5.325], [10.423, 6.85, 12.183], [8.918, 4.305, 6.314], [7.194, 2.502, 12.712], [3.832, 0.521, 25.523], [10.451, 7.519, 24.059], [6.318, 2.27, 23.759], [8.717, 5.766, 21.471], [6.315, 5.769, 23.766], [4.954, 7.479, 21.869], [4.936, 2.248, 20.023], [7.628, 3.968, 21.665], [7.314, 5.795, 19.952], [2.437, 7.752, 21.214], [1.066, 9.268, 23.767], [2.101, 5.703, 19.899], [1.064, 5.77, 23.772], [0.786, 7.353, 20.084], [7.429, 2.254, 19.735], [2.538, 2.27, 25.151], [6.222, 0.472, 20.238], [9.08, 4.018, 25.528], [9.041, 2.275, 23.563], [10.105, 2.288, 19.921], [10.208, 0.569, 21.881], [3.794, 2.276, 23.567], [7.688, 0.538, 21.662], [10.451, 4.019, 24.056], [3.535, 2.282, 21.416], [3.915, 10.055, 17.206], [0.933, 4.018, 20.241], [8.784, 2.278, 21.443], [6.316, 9.268, 23.764], [10.192, 7.488, 21.876], [10.171, 4.003, 21.904], [3.792, 9.267, 23.57], [3.829, 4.019, 25.525], [9.038, 5.768, 23.571], [2.537, 5.768, 25.156], [3.703, 9.273, 21.523], [4.193, 7.613, 15.857], [8.873, 9.265, 21.413], [2.537, 9.268, 25.154], [0.845, 0.702, 20.11], [9.08, 0.522, 25.518], [9.078, 7.519, 25.529], [7.786, 9.268, 25.152], [10.454, 9.289, 19.983], [10.454, 0.52, 24.05], [6.639, 4.018, 25.577], [3.789, 5.768, 23.569], [7.788, 2.27, 25.148], [3.829, 7.518, 25.524], [5.204, 0.52, 24.053], [6.641, 0.521, 25.577], [1.389, 4.018, 25.583], [3.524, 5.769, 21.383], [7.786, 5.768, 25.154], [3.738, 0.552, 14.793], [6.173, 4.049, 20.223], [1.391, 0.52, 25.577], [1.388, 7.521, 25.587], [6.638, 7.52, 25.58], [2.441, 0.323, 21.294], [4.948, 0.523, 21.939], [2.115, 2.36, 19.932], [5.2, 4.019, 24.052], [9.04, 9.265, 23.569], [4.913, 4.055, 21.885], [0.749, 4.224, 18.076], [1.066, 2.271, 23.764], [5.201, 7.517, 24.053], [4.82, 5.686, 19.862], [6.253, 7.543, 20.182], [7.683, 7.553, 21.704], [2.414, 4.04, 21.722], [1.622, 5.377, 15.842], [7.453, 9.248, 19.928], [5.816, 7.657, 18.044], [0.837, 7.244, 17.997], [2.616, 1.171, 13.603], [7.004, 2.198, 17.635], [8.842, 9.835, 14.431], [7.733, 3.359, 14.042], [2.472, 2.851, 13.699], [8.672, 2.231, 17.184], [6.372, 0.59, 18.099], [8.843, 8.199, 15.394], [1.432, 1.061, 15.407], [6.266, 3.804, 18.088], [0.959, 0.449, 12.987], [10.047, 5.74, 19.967], [10.15, 3.083, 15.201], [2.62, 0.824, 16.791], [10.442, 7.675, 15.197], [1.486, 0.427, 18.09], [3.249, 2.368, 17.108], [5.17, 8.706, 16.747], [6.254, 2.22, 15.921], [4.124, 5.217, 17.126], [9.389, 5.442, 16.38], [4.904, 9.321, 19.958], [6.427, 9.203, 15.694], [0.465, 5.703, 17.101]]}, "run_times": ["melt and quench of 2 cells with the learned potential PET-MAD, 64 runs (172 atoms): 2,215 to 5,011 s each on 4 vCPUs (AMD EPYC, Intel Xeon).", "r²SCAN relaxation, 128 runs (172 atoms): 112 to 2,247 s each on 16 vCPUs (AMD EPYC, Intel Xeon).", "HSE06 single point, 4 runs (172 atoms): 556 to 752 s each on 16 vCPUs (AMD EPYC, Intel Xeon)."]}